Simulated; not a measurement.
{"formula": "Sr3SnS4", "space_group": "I4/mmm", "property": "orbital make-up of the electronic states", "method": {"name": "r²SCAN+rVV10, with Löwdin's projections of the states", "program": "our DFT code", "known_error": "In our tests on 61 crystals, our DFT code and VASP agreed within 0.05 eV on a centre and 1 point on a share nine times in ten, but another choice of orbitals often changes a share by 10 to 60% of itself, and typically moves a centre by 0.1 eV, or by 0.3 for an early metal's d and 0.7 for a metal's p."}, "notes": ["Our DFT code projects the states on free atoms' orbitals, made orthogonal by Löwdin's method, and our own script averages over energy, so counts and shares are approximate.", "A shell's centre is the mean energy of the middle 80% of its filled states, over all its element's atoms, and its marks are the means around their 10% and 90% points. Its count includes its share of the bonds, so a formally empty shell has one too.", "Energies are from the valence-band top, and states are counted down to −17 eV. A shell may have gaps between its marks, so its centre is a mean and needn't be a level. Weight in a distant band can pull a mark far out, and the centre too.", "The shares of the highest filled and the lowest empty state are means over any states that are degenerate with them. Those within 0.3 eV can differ, since a flatter band nearby can outweigh that state.", "The rest of the states lies in shells that aren't named, such as most elements' outer s, or in no orbital, as between the atoms. Most metals' empty p shells aren't projected on, so their neighbours' counts and shares take in part of that weight.", "The empty d shell of Sr is projected on for the shares, and not for the counts.", "The d shell of Sr is wide enough to take in part of the neighbours' states, so its weight in the filled states can be too high.", "These states are calculated without spin–orbit coupling, which would split Sn 5p.", "The remaining notes are on the crystal's structure and ground state.", "The gap in r²SCAN+rVV10 is typically 20 to 30% too narrow, by our tests.", "With spin–orbit coupling a gap in r²SCAN+rVV10 is usually too narrow, so it needn't be nearer the real one than the gap without."], "structure": {"cell": {"a": 5.963, "c": 11.948}, "sites": [["Sr", "2a", 0, 0, 0], ["Sr", "4d", 0, 0.5, 0.25], ["Sn", "2b", 0, 0, 0.5], ["S", "4c", 0, 0.5, 0], ["S", "4e", 0, 0, 0.2518]], "relaxed_in": "r²SCAN+rVV10", "starting_structure": "a calculated one from the Alexandria database"}, "values": {"filled_shells": {"Sn 5s": {"electrons_per_atom": 1.9, "centre_eV": -5.86, "lower_mark_eV": -8.7, "upper_mark_eV": -0.9}, "Sn 5p": {"electrons_per_atom": 1.7, "centre_eV": null, "lower_mark_eV": null, "upper_mark_eV": -2.0}, "S 3p": {"electrons_per_atom": 5.2, "centre_eV": -2.74, "lower_mark_eV": -3.9, "upper_mark_eV": -1.9}}, "shares_within_0.3_eV_of_the_valence_band_top_percent": {"S 3p": 42, "Sn 5s": 38, "Sr 4d": 10, "Sn 5p": 7, "the rest": 2}, "shares_within_0.3_eV_of_the_conduction_band_bottom_percent": {"Sn 5p": 79, "S 3p": 6, "Sr 4d": 1, "Sn 5s": 1, "the rest": 13}, "shares_of_the_highest_filled_state_percent": {"S 3p": 46, "Sn 5s": 43, "Sr 4d": 11, "the rest": 1}, "shares_of_the_lowest_empty_state_percent": {"Sn 5p": 84, "S 3p": 2, "the rest": 14}}, "ground_state": {"method": "r²SCAN+rVV10", "program": "our DFT code", "energy_above_hull_meV_per_atom": 32, "magnetic_order": "none"}, "notes_on_the_results": {"notes": ["Part of Sn 5p lies far down, among the s bands, which pull its lower mark down to −11.6 eV, and can pull its centre too, which comes out at −4.32 eV, so neither is given as a value."]}, "run_times": {"this_property": ["Our DFT code, r²SCAN+rVV10 single point with density of states, 2 runs (8 atoms, 5×5×5 k-mesh, 11×11×11 k-mesh for the density of states): 11 to 12 s each on 16 vCPUs (AMD EPYC).", "Of these, the runs added for the analysis of the shells (methods run: r²SCAN+rVV10) used 2.9 vCPU-minutes.", "Of these, the runs added for the analysis of the band edges (methods run: r²SCAN+rVV10) used 3.2 vCPU-minutes.", "A calculation may also rest on runs that weren't added for it."]}}